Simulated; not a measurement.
{"formula": "Pd2MnIn", "space_group": "Fm-3m", "property": "magnetocrystalline anisotropy and orbital moments", "method": {"name": "r²SCAN with spin–orbit coupling, by second variation with a local stand-in for r²SCAN's exchange–correlation kernel in the spins' response", "program": "dft", "known_error": "We haven't tested its orbital moments against measurements."}, "notes": ["Orbital moments are means over a site's atoms, within atomic spheres, in second variation, and positive where parallel to the atom's spin.", "The finest k-mesh has 512 points, with 48 empty bands and a smearing of 0.1 eV.", "The remaining notes are on the crystal's structure and ground state.", "r²SCAN can give a metal moments that are too large, or that the real one lacks, and can choose the wrong order."], "structure": {"cell": {"a": 6.376}, "sites": [["Pd", "8c", 0.25, 0.25, 0.25], ["Mn", "4a", 0, 0, 0], ["In", "4b", 0.5, 0.5, 0.5]], "relaxed_in": "r²SCAN", "starting_structure": "a calculated one from the Materials Project"}, "values": {"anisotropy_constant_MJ_per_m3": null, "spin_magnetisation_T": 0.81, "orbital_moments_μB": {"spins along a": {"Pd": 0.009, "Mn": 0.007}}}, "ground_state": {"method": "r²SCAN", "program": "dft", "energy_above_hull_meV_per_atom": 0, "magnetic_order": "ferromagnetic"}, "notes_on_the_results": {"notes": ["Spin–orbit coupling is added to the collinear state by second variation. In r²SCAN the spin moments within atomic spheres are Pd 0.12, Mn 4.22 μB.", "The crystal and its order are cubic, so to second order in the coupling no direction is favoured. The fourth-order constant that is left isn't calculated. In a metal it is usually some hundredths of a MJ/m³, but can be much more where an atom has a large orbital moment."]}, "run_times": {"this_property": ["r²SCAN single point with force-theorem magnetic anisotropy (4 atoms, 8×8×8 k-mesh, spin-polarised): 15 s on 4 vCPUs (AMD EPYC)."]}}